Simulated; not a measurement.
{"formula": "Ba6Ge2ON", "space_group": "P2_1/c", "property": "plasma frequency and Fermi velocity", "method": {"name": "r²SCAN+rVV10", "program": "The DFT code and BoltzTraP2 26.3.1", "known_error": "In our tests on 28 metals, its plasma frequencies missed the measured ones by 13% in the median and were mostly too high, most of all in the magnets Fe and FeSn, at 1.7 and 2.6 times the measured."}, "notes": ["BoltzTraP2 interpolated the bands from 1845 irreducible k-points. The sums over the Fermi surface are at 300 K, without spin–orbit coupling. The plasma frequency is Drude's, unscreened. All electrons are taken to have one mean free path λ, which isn't calculated. Correlations that make electrons heavier are left out."], "structure": {"cell": {"a": 7.566, "b": 7.61, "c": 13.128, "beta": 125.16}, "sites": [["Ba", "4e", 0.1854, 0.219, 0.465], ["Ba", "4e", 0.2488, 0.7212, 0.4658], ["Ba", "4e", 0.3183, 0.0103, 0.2517], ["Ge", "4e", 0.2433, 0.0272, 0.7499], ["O", "2a", 0, 0, 0], ["N", "2d", 0.5, 0, 0.5]], "relaxed_in": "r²SCAN+rVV10", "starting_structure": "a calculated one from the Alexandria database"}, "values": {"plasma_frequency_eV": 1.9, "rms_fermi_velocity_1e5_m_per_s": 2.37, "resistivity_times_mean_free_path_1e-16_ohm_m2": 34.9, "lowest_plasma_frequency_eV": 1.8, "highest_plasma_frequency_eV": 2.02, "resistivity_times_mean_free_path_along_best_axis_1e-16_ohm_m2": 31.2, "resistivity_times_mean_free_path_along_worst_axis_1e-16_ohm_m2": 38.4}, "ground_state": {"method": "r²SCAN+rVV10", "program": "dft", "energy_above_hull_meV_per_atom": 25, "magnetic_order": "none"}, "notes_on_the_results": {"notes": ["The plasma frequency is 2.02 eV along a, 1.88 along b and 1.80 normal to the ab plane, with a root mean square of 1.90. On their own k-mesh, these sums have 0.76 states per eV and atom at the Fermi level.", "The resistivity times λ is 31.2 × 10⁻¹⁶ Ω m² along a, 35.8 along b and 38.4 normal to the ab plane, with a harmonic mean of 34.9."]}, "run_times": {"this_property": ["r²SCAN+rVV10 single point with band energies, 10 runs (20 atoms, 72 k-points): from 40 s (bands at 260 k-points) to 2.0 min (bands at 320 k-points) on 16 vCPUs, summing to 13 min.", "BoltzTraP2, band interpolation and Boltzmann transport, 5 runs (20 atoms): from 3 s (10 bands, 104 irreducible k-points) to 22 s (11 bands, 1,845 irreducible k-points) on 4 vCPUs (AMD EPYC), summing to 39 s.", "Together these used 3.4 vCPU-hours."]}}